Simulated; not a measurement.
{"formula": "Y2IrPtSi4", "space_group": "Amm2", "property": "surface energy and work function", "of": {"face": "(0 1 1)", "terminations": ["Y, with Si at 0.59 Å and Ir at 0.87 Å beneath it as cut", "Y, with Si at 0.58 Å and Pt at 0.89 Å beneath it as cut"]}, "method": {"name": "r²SCAN on a slab", "program": "dft", "known_error": "In our r²SCAN tests, work functions were 0.2 eV too low on average and up to 0.7 (37 faces of 16 crystals), and five elements' mean surface energies within 21% of measurement; compounds' are untested."}, "notes": ["The surface stress is rough: in our test on one face of a metal, it went from 0.8 to 1.9 N/m with the mesh and the thickness.", "The slab's two sides differ, so its energy and stress are their means, and any pair of numbers is in the order of the terminations.", "The slab is bare and stoichiometric. A learned potential (PET-OMat) chose its cut and starting positions, from which r²SCAN relaxed it, with its middle held. A reconstruction may have been missed, and no other thickness was tried.", "The values leave out spin–orbit coupling."], "structure": {"cell": {"a": 4.166, "b": 4.131, "c": 16.723}, "sites": [["Y", "2a", 0, 0, 0], ["Y", "2b", 0.5, 0, 0.2094], ["Ir", "2a", 0, 0, 0.7833], ["Pt", "2b", 0.5, 0, 0.4311], ["Si", "2a", 0, 0, 0.355], ["Si", "2a", 0, 0, 0.6435], ["Si", "2b", 0.5, 0, 0.5719], ["Si", "2b", 0.5, 0, 0.8534]], "relaxed_in": "r²SCAN", "starting_structure": "a calculated one from the Open Quantum Materials Database", "slab": {"atoms": 24, "thickness_A": 12.0, "surface_cell": {"a": 4.17, "b": 8.61, "gamma": 90.0}}}, "values": {"mean_surface_energy_J_per_m2": 1.52, "work_function_eV": [3.35, 3.37], "mean_tensile_surface_stress_averaged_over_directions_N_per_m": 2.1, "outer_atoms_move_out_from_slab_middle_A": [{"Y": -0.28}, {"Y": -0.29}]}, "ground_state": {"method": "r²SCAN", "program": "dft", "energy_above_hull_meV_per_atom": 22, "magnetic_order": "none"}, "notes_on_the_results": {"notes": ["The cut breaks 22.3 Y–Si (3.09 to 3.19 Å), 5.6 Y–Ir (3.18 Å), 5.6 Y–Pt (3.15 Å), 2.8 Ir–Si (2.39 Å) and 2.8 Pt–Si (2.44 Å) bonds per nm², for the two new faces together.", "Another cut of this face gives 1.62 J/m², as the mean of its two sides."]}, "run_times": {"this_property": ["The learned potential PET-OMat, first guess at the structure, which DFT may not use (8 atoms): 12 s on 4 vCPUs (Intel Xeon).", "The learned potential PET-OMat, screening and relaxations of candidate slabs, 4 runs (at most 112 atoms): from 27 s (1 face) to 2.3 min (14 faces) on 16 vCPUs, summing to 3.9 min.", "r²SCAN relaxation in a fixed cell, 5 runs (cell with vacuum): from 15 s (16 atoms, 81 k-points, 5 steps) to 64 s (48 atoms, 27 k-points, 6 steps) on 16 vCPUs, summing to 3.7 min.", "r²SCAN single point, 10 runs: from 13 s (8 atoms, 1,456 k-points) to 85 s (48 atoms, 52 k-points, cell with vacuum) on 16 vCPUs, summing to 6.2 min.", "Together these used 3.7 vCPU-hours.", "These runs were for 5 cuts of its faces together."]}}